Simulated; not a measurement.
{"formula": "C14H16N2O8Zn", "space_group": "P-1", "property": "Seebeck coefficient against doping and temperature", "of": {"carriers": "holes"}, "method": {"name": "Boltzmann equation at a constant relaxation time, on HSE06's bands with spin–orbit coupling, as our own script fitted them to its levels and r²SCAN's", "program": "The DFT code and BoltzTraP2 26.3.1", "known_error": "In our only tests with gaps over 1 eV in r²SCAN, on three oxides and TiCoSb, whose gaps reach 2.2 eV, it fell short of all 14 measured coefficients, typically by a third. Our checks add no k-points between the lines that a note describes, so a value can occasionally be off by several times what they show, above all where many bands cross near an edge, as in a supercell."}, "notes": ["Each mass is that of one parabolic band with as many holes and the same conductivity or Seebeck coefficient.", "While one sign of carrier conducts, the coefficient depends on how the relaxation time changes with energy, and not on its length. The second set of values has scattering in proportion to the density of states, which in doped crystals missed measurements by more, nearly always falling short, and sometimes had the wrong sign.", "The highest power factor is sought among the dopings of 10¹⁷ to 10²¹ per cm³ that give the coefficient the carriers' own sign, and leave the Fermi level within 0.5 eV of the gap.", "Doping only moves the Fermi level in the static crystal's bands, which is crude at 10²¹ per cm³. Phonon drag and polarons are left out, and whether the crystal can be so doped or so heated isn't calculated.", "The remaining notes are on the crystal's structure and ground state.", "The gap in r²SCAN+rVV10 is typically 20 to 30% too narrow, by our tests."], "caution": "Some of these results are doubtful; see the notes after them.", "structure": {"cell": {"a": 5.315, "b": 7.014, "c": 9.787, "alpha": 88.05, "beta": 84.94, "gamma": 74.6}, "sites": [["N", "2i", 0.1411, 0.3222, 0.8315], ["H", "2i", 0.18, 0.8236, 0.4227], ["H", "2i", 0.2539, 0.0479, 0.4398], ["H", "2i", 0.2321, 0.5271, 0.098], ["H", "2i", 0.3473, 0.3842, 0.327], ["H", "2i", 0.3564, 0.794, 0.8485], ["H", "2i", 0.4363, 0.3058, 0.5163], ["H", "2i", 0.5134, 0.7945, 0.9825], ["H", "2i", 0.5146, 0.1797, 0.7547], ["Zn", "1a", 0, 0, 0], ["C", "2i", 0.0322, 0.4687, 0.57], ["C", "2i", 0.0403, 0.944, 0.6955], ["C", "2i", 0.09, 0.9816, 0.4351], ["C", "2i", 0.0959, 0.5539, 0.1883], ["C", "2i", 0.1528, 0.4797, 0.3169], ["C", "2i", 0.2803, 0.3504, 0.5972], ["C", "2i", 0.331, 0.2786, 0.7273], ["O", "2i", 0.1042, 1.0025, 0.1943], ["O", "2i", 0.1836, 0.2372, 0.9523], ["O", "2i", 0.2728, 0.8404, 0.6887], ["O", "2i", 0.3487, 0.782, 0.9503]], "relaxed_in": "r²SCAN+rVV10", "starting_structure": "a measured one from the Crystallography Open Database"}, "values": {"net_doping_per_cm3": [1e+18, 1e+19, 1e+20, 1e+21], "seebeck_coefficient_microvolt_per_K": {"300 K": [658, 460, 266, 98], "600 K": [738, 539, 342, 151], "900 K": [767, 569, 370, 170]}, "seebeck_coefficient_with_scattering_by_density_of_states_microvolt_per_K": {"300 K": [605, 408, 218, 98], "600 K": [734, 536, 342, 177], "900 K": [785, 587, 390, 197]}, "seebeck_coefficient_by_axis_microvolt_per_K": {"best conducting": {"300 K": [660, 462, 268, 100], "600 K": [740, 542, 344, 153], "900 K": [769, 570, 372, 170]}, "second": {"300 K": [null, null, null, null], "600 K": [null, null, null, null], "900 K": [null, null, null, null]}, "third": {"300 K": [null, null, null, null], "600 K": [null, null, null, null], "900 K": [null, null, null, null]}}, "conductivity_over_relaxation_time_1e18_per_ohm_m_s": {"300 K": [0.021, 0.21, 2.1, 19], "600 K": [0.019, 0.19, 1.9, 19], "900 K": [0.019, 0.19, 1.9, 18]}, "conductivity_over_relaxation_time_by_axis_1e18_per_ohm_m_s": {"best conducting": {"300 K": [0.058, 0.58, 5.8, 52], "600 K": [0.055, 0.55, 5.4, 53], "900 K": [0.053, 0.53, 5.3, 53]}, "second": {"300 K": [null, null, null, null], "600 K": [null, null, null, null], "900 K": [null, null, null, null]}, "third": {"300 K": [null, null, null, null], "600 K": [null, null, null, null], "900 K": [null, null, null, null]}}, "fermi_level_below_the_valence_band_top_eV": {"300 K": [-0.13, -0.07, -0.01, 0.09], "600 K": [-0.32, -0.2, -0.08, 0.07], "900 K": [-0.52, -0.34, -0.16, 0.05]}, "conductivity_mass_in_electron_masses": {"300 K": [1.3, 1.3, 1.3, 1.5], "600 K": [1.4, 1.4, 1.5, 1.5], "900 K": [1.5, 1.5, 1.5, 1.5]}, "seebeck_mass_in_electron_masses": {"300 K": [3.6, 3.6, 3.6, 3.5], "600 K": [3.3, 3.3, 3.3, 3.1], "900 K": [2.8, 2.8, 2.7, 2.4]}, "highest_power_factor_over_relaxation_time_1e10_W_per_m_K2_s": {"300 K": 20, "600 K": 43, "900 K": 53}, "doping_at_that_power_factor_per_cm3": {"300 K": 4e+20, "600 K": 8e+20, "900 K": 9e+20}, "seebeck_coefficient_at_that_power_factor_microvolt_per_K": {"300 K": 151, "600 K": 166, "900 K": 180}, "gap_of_these_bands_eV": 2.87}, "ground_state": {"method": "r²SCAN+rVV10", "program": "dft", "energy_above_hull_meV_per_atom": 235, "magnetic_order": "none"}, "notes_on_the_results": {"notes": ["The bands are r²SCAN's, corrected by a fit to HSE06's own levels at 52 k-points. Near the edges the fit misses a point that is left out of it by about 8 meV, on average.", "The bands have a gap of 2.87 eV, against a gap of 2.05 eV in r²SCAN with spin–orbit coupling.", "Within 0.3 eV of their top, the valence bands have maxima at Γ (one valley).", "The sums count the calculated bands' states within 1.2 eV of the band edges, with BoltzTraP2's limit on the Fermi function's argument (fd._FD_XMAX) set to 60. For the second set, our script finds the mean squared velocity at each energy in bins of 0.005 meV, on up to eight randomly shifted k-meshes.", "BoltzTraP2 interpolated the bands from 2,164 k-points that symmetry leaves distinct, and misses further points near the edges by about 1 meV. The crystal's lattice planes lie up to 9.7 Å apart, so each k-point near a band edge was put on a line of 12 across the zone, at right angles to those planes. As a check, the sums were repeated with lines of half as many, and with a Fourier series that is smoother from one line to the next, each time with other random shifts. That changes the given tables of Seebeck coefficients and conductivities by 5% or less, with a coefficient's size taken as at least 86 μV/K and at most 500. Any that it changes by over 5%, or doesn't give, is null, as is an axis's coefficient wherever its conductivity is. So is any mass or power factor that rests on one, or itself changes by over 10%, or whose best doping isn't settled. The values along an axis are null wherever it conducts under 2% as well as the best, since the fit's errors of a few meV can exceed the bands' own dispersion along it.", "The values without an axis are for grains of all orientations side by side. In so low a symmetry the axes are the conductivity's principal ones, which are found anew at each doping and temperature. It can conduct under 5% as well along the second and along the third as it does at best, so the coefficient there is of little use.", "The remaining notes are on the crystal's structure and ground state.", "Its volume ends 6% smaller than in the measured structure from which it began. The calculation leaves out thermal and zero-point expansion."]}, "run_times": {"this_property": ["r²SCAN single point, 2 runs (41 atoms): 5 s (30 k-points) and 13 s (126 k-points) on 16 vCPUs (AMD EPYC).", "r²SCAN single point with band energies, 3 runs (41 atoms, 30 k-points): from 9 s (bands at 15 k-points) to 12 s (bands at 115 k-points) on 16 vCPUs (AMD EPYC), summing to 31 s.", "r²SCAN+SOC single point with band energies, 11 runs (41 atoms, 30 k-points): from 17 s (bands at 10 k-points) to 66 s (bands at 88 k-points) on 16 vCPUs (AMD EPYC), summing to 8.8 min.", "Gaussian-process model of a hybrid's correction to the bands, 4 runs: 2 s each on 4 vCPUs (Intel Xeon), summing to 8 s.", "HSE06+SOC single point with band energies, 4 runs (41 atoms, 18 k-points, light settings): from 75 s (bands at 9 k-points) to 85 s (bands at 12 k-points) on 32 vCPUs (AMD EPYC), summing to 5.4 min.", "r²SCAN+SOC single point with band energies, 15 runs (41 atoms, 30 k-points, bands at 106 k-points): 70 s to 4.6 min each on 16 vCPUs (Intel Xeon), summing to 33 min.", "BoltzTraP2, band interpolation and Boltzmann transport, 3 runs (41 atoms, 6 bands): from 25 s (1,648 irreducible k-points) to 38 s (2,164 irreducible k-points) on 4 vCPUs (AMD EPYC), summing to 97 s.", "BoltzTraP2, band interpolation and search for valleys (41 atoms, 6 bands, 580 irreducible k-points): 7 s on 4 vCPUs (AMD EPYC).", "Together these used 14 vCPU-hours."]}}